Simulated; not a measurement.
{"material": "amorphous Hf₀.₇Sn₀.₃O₂ on Si", "family": "amorphous insulators on silicon, germanium and other cubic channels", "design": {"channel": "Si", "host": "Hf", "guest": "Sn", "share": 0.3, "nitrogen": 0}, "what": "one periodic stack of amorphous Hf₀.₇Sn₀.₃O₂ and Si(001), with two interfaces", "formula": "Hf26Sn11O90Si88", "method": "A stack is periodic, with two abrupt interfaces on Si(001), and has no native oxide, interlayer, hydrogen or fixed charge. The insulator has just enough extra anions to take the electrons of the faces' cut bonds. The insulator was melted and quenched between the faces by the learned potential PET-MAD, with every mass set to 25 u, under restraints that keep the channel whole, its back bonds free of anions, the anions apart and the film unpolarised. Then r²SCAN relaxed it for up to about eight steps at one k-point, with the channel's inner planes held, and lined up the two sides by the potentials at their atoms. The insulator's edges are medians over 6 cells of the glass alone, which PET-MAD quenched and r²SCAN relaxed. They are from PBE0 with 1/ε∞ of exact exchange, in one snapshot of PET-MAD's zero-point and 300 K vibrations. The channel's edges are HSE06's at r²SCAN's lattice, with the valence edge raised as spin–orbit coupling raises r²SCAN's. The code is our DFT code, but for the channel's lattice and spin–orbit shift and the glass's ε∞, which are VASP's.", "check_against_measurements": {"summary": "This method failed its check, against internal photoemission from one group on 12 channels and photoemission from seven groups on silicon. Between channels, a change in the insulator's conduction edge over the channel's valence edge was 0.68 eV off (root mean square), where 0.5 was allowed and predicting no change gives 0.70. A change of insulator was 0.69 eV off for electrons, against 0.64, and 0.87 for holes, against 0.92. Without silica, both were about twice as far off as predicting no change. Against internal photoemission, the conduction edges of insulators other than silica lay 0.5 eV too low on silicon, on average, and 0.5 eV too high on germanium. Barriers for holes were 0.7 eV too high on average, and Al₂O₃'s and HfO₂'s on silicon 0.9 to 2.3 eV too high. Nine of the alloy channels weren't compared, SiGe among them. The channel's gap, which the barrier for electrons subtracts, is unchecked, as are the density, the permittivity and the bonds.", "properties": {}}, "caveats": ["The potential feels no long-range field, and it sets where the ions near the interface end up, and so the interface's dipole. Melting eight pairs again in r²SCAN moved their mean barriers by up to 0.7 eV, and the standard errors leave that out.", "A stack has a gap if r²SCAN gives it over 0.3 eV at its one k-point. The others are averaged in, and the mean is unsound if they are the majority.", "By our own rule, a cell is partly crystallised if its cations' strongest Bragg peak is over half a perfect crystal's. Glassy ones have 0.15 to 0.4 of it, and some lie between.", "The hybrid's gaps of these glasses can miss those of real films by about 2 eV either way. Silica's is 9.9 eV against a measured 8.9 (Afanas'ev and Stesmans, 2000)."], "against_photoemission": "This very pair wasn't compared. In the check's HfO₂ on Si, the insulator's conduction edge over the channel's valence edge is 0.65 eV below the median of 3 series of measurements (whose values span 0.1 eV), and the barrier for holes is 1.12 eV above the median of 6 series of measurements (whose values span 0.6 eV). In the check's Hf₀.₇Si₀.₃O₂ on Si, the insulator's conduction edge over the channel's valence edge is 0.37 eV below the median of 2 series of measurements (whose values span 0.5 eV), and the barrier for holes is 1.20 eV above the median of 2 series of measurements (whose values span 0.6 eV). In the check's Hf₀.₉Si₀.₁O₂ on Si, the insulator's conduction edge over the channel's valence edge is 0.25 eV below one group's measured value, and the barrier for holes is 0.63 eV above one group's measured value. This design may miss by another amount.", "this_stack": {"electron_barrier_ev": 1.643, "hole_barrier_ev": 2.21, "r2scan_gap_at_one_k_point_ev": 0.024}, "mean_of_all_stacks": {"electron_barrier_ev": 1.058, "hole_barrier_ev": 2.794, "percent_with_a_gap": 60.0}, "partly_crystallised": false, "strongest_bragg_peak_of_the_cations": 0.387, "mean_atom_of_the_channel_faces": {"bonds_to_insulator_anions": 2.0, "bonds_to_insulator_cations": 0.0, "bonds_along_the_face": 0.0, "share_with_under_four_bonds": 0.0}, "largest_force_left_ev_angstrom": 0.088, "quench_ps": 14.1, "structure_from_learned_potential": {"lattice_angstrom": [[10.88, 0.0, 0.0], [0.0, 10.88, 0.0], [0.0, 0.0, 30.702]], "sites_fractional": [["Si", 0.9932, 0.988, 0.4314], ["Si", 0.1955, 0.1953, 0.4457], ["Si", 0.9845, 0.4679, 0.4453], ["Si", 0.2722, 0.7646, 0.4438], ["Si", 0.4758, 0.9752, 0.4445], ["Si", 0.7736, 0.2614, 0.4441], ["Si", 0.489, 0.4974, 0.4508], ["Si", 0.7944, 0.7812, 0.4545], ["Si", 0.1232, 0.3621, 0.3995], ["Si", 0.3652, 0.1181, 0.4008], ["Si", 0.1305, 0.8626, 0.3947], ["Si", 0.3818, 0.6238, 0.3994], ["Si", 0.6224, 0.3757, 0.4035], ["Si", 0.8678, 0.1244, 0.3938], ["Si", 0.6323, 0.8694, 0.4043], ["Si", 0.8787, 0.6253, 0.4041], ["Si", 0.9983, 0.2488, 0.3526], ["Si", 0.249, 0.9979, 0.353], ["Si", 0.9969, 0.742, 0.3543], ["Si", 0.2501, 0.4971, 0.3568], ["Si", 0.4967, 0.2494, 0.3578], ["Si", 0.7418, 0.9948, 0.3543], ["Si", 0.5053, 0.7505, 0.356], ["Si", 0.7482, 0.5015, 0.3578], ["Si", 0.125, 0.125, 0.3101], ["Si", 0.375, 0.375, 0.3101], ["Si", 0.125, 0.625, 0.3101], ["Si", 0.375, 0.875, 0.3101], ["Si", 0.625, 0.125, 0.3101], ["Si", 0.875, 0.375, 0.3101], ["Si", 0.625, 0.625, 0.3101], ["Si", 0.875, 0.875, 0.3101], ["Si", 0.0, 0.0, 0.2658], ["Si", 0.25, 0.25, 0.2658], ["Si", 0.0, 0.5, 0.2658], ["Si", 0.25, 0.75, 0.2658], ["Si", 0.5, 0.0, 0.2658], ["Si", 0.75, 0.25, 0.2658], ["Si", 0.5, 0.5, 0.2658], ["Si", 0.75, 0.75, 0.2658], ["Si", 0.125, 0.375, 0.2215], ["Si", 0.375, 0.125, 0.2215], ["Si", 0.125, 0.875, 0.2215], ["Si", 0.375, 0.625, 0.2215], ["Si", 0.625, 0.375, 0.2215], ["Si", 0.875, 0.125, 0.2215], ["Si", 0.625, 0.875, 0.2215], ["Si", 0.875, 0.625, 0.2215], ["Si", 0.0, 0.25, 0.1772], ["Si", 0.25, 0.0, 0.1772], ["Si", 0.0, 0.75, 0.1772], ["Si", 0.25, 0.5, 0.1772], ["Si", 0.5, 0.25, 0.1772], ["Si", 0.75, 0.0, 0.1772], ["Si", 0.5, 0.75, 0.1772], ["Si", 0.75, 0.5, 0.1772], ["Si", 0.125, 0.125, 0.1329], ["Si", 0.375, 0.375, 0.1329], ["Si", 0.125, 0.625, 0.1329], ["Si", 0.375, 0.875, 0.1329], ["Si", 0.625, 0.125, 0.1329], ["Si", 0.875, 0.375, 0.1329], ["Si", 0.625, 0.625, 0.1329], ["Si", 0.875, 0.875, 0.1329], ["Si", 0.0059, 0.9941, 0.0873], ["Si", 0.2498, 0.2555, 0.089], ["Si", 0.9971, 0.5007, 0.0893], ["Si", 0.2573, 0.7472, 0.0864], ["Si", 0.4988, 0.0007, 0.0869], ["Si", 0.7578, 0.2465, 0.0888], ["Si", 0.4996, 0.4989, 0.0873], ["Si", 0.7462, 0.7571, 0.0877], ["Si", 0.1207, 0.3766, 0.0451], ["Si", 0.3833, 0.1418, 0.0449], ["Si", 0.1464, 0.8844, 0.0416], ["Si", 0.3715, 0.6137, 0.039], ["Si", 0.6442, 0.3847, 0.0469], ["Si", 0.8772, 0.1156, 0.0435], ["Si", 0.62, 0.8758, 0.0395], ["Si", 0.8799, 0.6349, 0.0467], ["Si", 0.0207, 0.2266, 0.0021], ["Si", 0.2499, 0.0448, 0.9957], ["Si", 0.0233, 0.7434, 0.004], ["Si", 0.208, 0.5154, 0.9937], ["Si", 0.535, 0.2504, 0.0035], ["Si", 0.726, 0.026, 0.9956], ["Si", 0.5191, 0.7207, 0.9963], ["Si", 0.7447, 0.5303, 0.9994], ["Sn", 0.4908, 0.3506, 0.8996], ["O", 0.4134, 0.3542, 0.7629], ["O", 0.7195, 0.6507, 0.6957], ["O", 0.1653, 0.1934, 0.6575], ["O", 0.5463, 0.1613, 0.9004], ["O", 0.3158, 0.2331, 0.575], ["O", 0.978, 0.5228, 0.7009], ["Hf", 0.5085, 0.4898, 0.7954], ["O", 0.8127, 0.7469, 0.8786], ["Hf", 0.8682, 0.1512, 0.735], ["Hf", 0.3393, 0.3456, 0.5263], ["O", 0.5694, 0.8935, 0.6483], ["O", 0.1791, 0.2316, 0.8011], ["O", 0.965, 0.3559, 0.6183], ["O", 0.0594, 0.9779, 0.8084], ["O", 0.2087, 0.6086, 0.7316], ["O", 0.5436, 0.7799, 0.5592], ["Hf", 0.0834, 0.3637, 0.6665], ["Hf", 0.3358, 0.5732, 0.6092], ["O", 0.5892, 0.3919, 0.8461], ["Hf", 0.0674, 0.3645, 0.7716], ["O", 0.09, 0.0869, 0.4537], ["Hf", 0.7263, 0.1186, 0.8863], ["Sn", 0.6136, 0.2728, 0.7038], ["Hf", 0.3492, 0.4777, 0.7084], ["O", 0.7549, 0.7271, 0.5004], ["O", 0.6979, 0.1758, 0.825], ["O", 0.5385, 0.0374, 0.5799], ["O", 0.3659, 0.888, 0.8769], ["O", 0.0425, 0.8079, 0.8808], ["O", 0.0033, 0.0178, 0.7194], ["Hf", 0.3721, 0.0737, 0.8886], ["O", 0.9551, 0.2846, 0.9612], ["O", 0.4095, 0.5186, 0.906], ["O", 0.5254, 0.1783, 0.6557], ["Hf", 0.2458, 0.6327, 0.7948], ["O", 0.3273, 0.0344, 0.9515], ["Hf", 0.8205, 0.7671, 0.6503], ["O", 0.5542, 0.5654, 0.4907], ["O", 0.1841, 0.5317, 0.651], ["O", 0.1148, 0.5029, 0.819], ["O", 0.2258, 0.2377, 0.4935], ["O", 0.8995, 0.8936, 0.4587], ["O", 0.9103, 0.4655, 0.7806], ["O", 0.5167, 0.2987, 0.5281], ["O", 0.8494, 0.4984, 0.858], ["O", 0.9278, 0.7572, 0.7173], ["Sn", 0.9562, 0.8798, 0.7661], ["Sn", 0.0884, 0.6701, 0.6836], ["Hf", 0.1911, 0.8689, 0.8441], ["O", 0.4286, 0.6116, 0.6686], ["O", 0.4328, 0.0857, 0.8215], ["O", 0.4937, 0.3365, 0.9639], ["Sn", 0.6848, 0.7772, 0.8297], ["O", 0.127, 0.1283, 0.987], ["Hf", 0.3481, 0.1837, 0.7749], ["O", 0.8003, 0.2858, 0.8848], ["O", 0.0506, 0.5025, 0.4891], ["O", 0.8763, 0.3666, 0.4538], ["O", 0.1172, 0.6356, 0.9869], ["O", 0.2448, 0.6834, 0.865], ["O", 0.74, 0.1903, 0.4877], ["O", 0.5151, 0.5385, 0.5926], ["O", 0.7145, 0.6635, 0.6122], ["Hf", 0.2165, 0.4431, 0.8806], ["O", 0.7627, 0.994, 0.9448], ["O", 0.3159, 0.0083, 0.6373], ["Sn", 0.8337, 0.5908, 0.7421], ["O", 0.9486, 0.8177, 0.9671], ["O", 0.2067, 0.7086, 0.4846], ["O", 0.3731, 0.8707, 0.4565], ["O", 0.9149, 0.0525, 0.8809], ["Hf", 0.7954, 0.3516, 0.597], ["O", 0.6748, 0.9523, 0.8539], ["Sn", 0.0509, 0.1461, 0.8447], ["O", 0.7486, 0.1449, 0.6844], ["Sn", 0.3482, 0.1938, 0.6343], ["O", 0.3168, 0.7463, 0.6005], ["O", 0.8018, 0.9985, 0.769], ["O", 0.0497, 0.5424, 0.899], ["O", 0.5466, 0.6694, 0.8463], ["O", 0.2205, 0.4446, 0.9486], ["O", 0.5816, 0.8592, 0.7808], ["Hf", 0.6412, 0.63, 0.5454], ["O", 0.3761, 0.4107, 0.4632], ["O", 0.8359, 0.7301, 0.7942], ["O", 0.981, 0.7142, 0.6332], ["O", 0.2673, 0.5007, 0.5527], ["O", 0.3286, 0.2766, 0.8832], ["O", 0.8111, 0.9382, 0.6324], ["Hf", 0.4495, 0.8789, 0.6012], ["O", 0.533, 0.1406, 0.7462], ["Hf", 0.9232, 0.4045, 0.9123], ["Sn", 0.4237, 0.8156, 0.7378], ["O", 0.8095, 0.4882, 0.9554], ["O", 0.4221, 0.6194, 0.7602], ["O", 0.3427, 0.495, 0.8279], ["O", 0.3549, 0.3726, 0.6542], ["O", 0.5269, 0.0398, 0.487], ["O", 0.6334, 0.6259, 0.9877], ["O", 0.4651, 0.7607, 0.9497], ["O", 0.6889, 0.5227, 0.7832], ["Hf", 0.6059, 0.1504, 0.5313], ["O", 0.7414, 0.2907, 0.7521], ["O", 0.9364, 0.2345, 0.8001], ["O", 0.9873, 0.2804, 0.716], ["O", 0.0708, 0.3092, 0.8784], ["O", 0.1691, 0.8335, 0.6897], ["O", 0.5471, 0.4464, 0.7096], ["Hf", 0.6659, 0.0479, 0.6322], ["O", 0.7532, 0.4759, 0.5556], ["O", 0.0739, 0.7376, 0.8005], ["O", 0.6949, 0.3891, 0.6495], ["O", 0.2985, 0.8156, 0.7926], ["O", 0.1985, 0.371, 0.7256], ["O", 0.2821, 0.0679, 0.7323], ["Hf", 0.9756, 0.6368, 0.8491], ["Sn", 0.1084, 0.6279, 0.5352], ["Hf", 0.8979, 0.8816, 0.9099], ["O", 0.7296, 0.1811, 0.5838], ["Hf", 0.773, 0.3629, 0.8172], ["O", 0.1936, 0.0492, 0.8698], ["Sn", 0.6144, 0.0396, 0.7935], ["Hf", 0.6031, 0.5535, 0.6529], ["O", 0.6295, 0.14, 0.989], ["Hf", 0.415, 0.6996, 0.8907], ["Hf", 0.1755, 0.012, 0.686]]}, "structure_after_r2scan": {"lattice_angstrom": [[10.88, 0.0, 0.0], [0.0, 10.88, 0.0], [0.0, 0.0, 30.702]], "sites_fractional": [["Si", 0.9915, 0.9887, 0.4327], ["Si", 0.1918, 0.196, 0.4469], ["Si", 0.9826, 0.4682, 0.4463], ["Si", 0.2701, 0.7668, 0.4449], ["Si", 0.4738, 0.9773, 0.4457], ["Si", 0.7726, 0.2619, 0.4445], ["Si", 0.4858, 0.4982, 0.4515], ["Si", 0.7933, 0.7827, 0.455], ["Si", 0.1228, 0.3632, 0.3994], ["Si", 0.3636, 0.1212, 0.4012], ["Si", 0.1294, 0.8638, 0.3947], ["Si", 0.3788, 0.6254, 0.3988], ["Si", 0.6204, 0.3765, 0.403], ["Si", 0.867, 0.125, 0.3936], ["Si", 0.6309, 0.8713, 0.4043], ["Si", 0.8771, 0.626, 0.4038], ["Si", 0.9986, 0.2488, 0.353], ["Si", 0.2493, 0.9985, 0.3537], ["Si", 0.9966, 0.7425, 0.3546], ["Si", 0.2494, 0.497, 0.3568], ["Si", 0.4959, 0.2496, 0.3578], ["Si", 0.7421, 0.9946, 0.3545], ["Si", 0.5049, 0.7509, 0.3563], ["Si", 0.7479, 0.5014, 0.3579], ["Si", 0.125, 0.125, 0.3101], ["Si", 0.375, 0.375, 0.3101], ["Si", 0.125, 0.625, 0.3101], ["Si", 0.375, 0.875, 0.3101], ["Si", 0.625, 0.125, 0.3101], ["Si", 0.875, 0.375, 0.3101], ["Si", 0.625, 0.625, 0.3101], ["Si", 0.875, 0.875, 0.3101], ["Si", 0.0, 0.0, 0.2658], ["Si", 0.25, 0.25, 0.2658], ["Si", 0.0, 0.5, 0.2658], ["Si", 0.25, 0.75, 0.2658], ["Si", 0.5, 0.0, 0.2658], ["Si", 0.75, 0.25, 0.2658], ["Si", 0.5, 0.5, 0.2658], ["Si", 0.75, 0.75, 0.2658], ["Si", 0.125, 0.375, 0.2215], ["Si", 0.375, 0.125, 0.2215], ["Si", 0.125, 0.875, 0.2215], ["Si", 0.375, 0.625, 0.2215], ["Si", 0.625, 0.375, 0.2215], ["Si", 0.875, 0.125, 0.2215], ["Si", 0.625, 0.875, 0.2215], ["Si", 0.875, 0.625, 0.2215], ["Si", 0.0, 0.25, 0.1772], ["Si", 0.25, 0.0, 0.1772], ["Si", 0.0, 0.75, 0.1772], ["Si", 0.25, 0.5, 0.1772], ["Si", 0.5, 0.25, 0.1772], ["Si", 0.75, 0.0, 0.1772], ["Si", 0.5, 0.75, 0.1772], ["Si", 0.75, 0.5, 0.1772], ["Si", 0.125, 0.125, 0.1329], ["Si", 0.375, 0.375, 0.1329], ["Si", 0.125, 0.625, 0.1329], ["Si", 0.375, 0.875, 0.1329], ["Si", 0.625, 0.125, 0.1329], ["Si", 0.875, 0.375, 0.1329], ["Si", 0.625, 0.625, 0.1329], ["Si", 0.875, 0.875, 0.1329], ["Si", 0.0045, 0.9953, 0.0875], ["Si", 0.2478, 0.2568, 0.0891], ["Si", 0.9953, 0.5026, 0.0894], ["Si", 0.2554, 0.7479, 0.0865], ["Si", 0.4973, 0.0016, 0.0872], ["Si", 0.7565, 0.2468, 0.0891], ["Si", 0.4978, 0.4997, 0.0877], ["Si", 0.7446, 0.7582, 0.0878], ["Si", 0.1172, 0.3771, 0.0455], ["Si", 0.3805, 0.1417, 0.0457], ["Si", 0.1441, 0.8858, 0.0421], ["Si", 0.3676, 0.6128, 0.0397], ["Si", 0.6423, 0.3859, 0.048], ["Si", 0.8741, 0.1158, 0.0438], ["Si", 0.6163, 0.8761, 0.0398], ["Si", 0.8773, 0.6363, 0.0468], ["Si", 0.0166, 0.2279, 0.0026], ["Si", 0.2461, 0.0458, 0.9967], ["Si", 0.0208, 0.7458, 0.0044], ["Si", 0.2035, 0.5161, 0.9943], ["Si", 0.5316, 0.2516, 0.0052], ["Si", 0.7212, 0.0272, 0.9964], ["Si", 0.5139, 0.7204, 0.9975], ["Si", 0.7402, 0.5314, 0.0006], ["Sn", 0.4795, 0.3503, 0.9022], ["O", 0.4146, 0.3609, 0.7648], ["O", 0.7092, 0.6463, 0.6952], ["O", 0.1567, 0.1808, 0.6552], ["O", 0.5366, 0.1625, 0.902], ["O", 0.3172, 0.2355, 0.5752], ["O", 0.978, 0.5248, 0.7085], ["Hf", 0.4974, 0.4971, 0.8015], ["O", 0.8009, 0.7505, 0.8797], ["Hf", 0.8665, 0.1535, 0.7349], ["Hf", 0.335, 0.3496, 0.5271], ["O", 0.5724, 0.8946, 0.647], ["O", 0.1695, 0.237, 0.8009], ["O", 0.9737, 0.3604, 0.619], ["O", 0.0506, 0.9787, 0.8089], ["O", 0.2069, 0.6131, 0.7311], ["O", 0.5393, 0.7808, 0.5583], ["Hf", 0.0989, 0.3567, 0.6656], ["Hf", 0.3281, 0.5818, 0.6095], ["O", 0.5797, 0.3934, 0.8494], ["Hf", 0.0536, 0.3706, 0.77], ["O", 0.0881, 0.0869, 0.4549], ["Hf", 0.717, 0.1191, 0.8869], ["Sn", 0.6094, 0.2668, 0.7042], ["Hf", 0.3463, 0.4782, 0.7097], ["O", 0.7535, 0.7282, 0.5006], ["O", 0.6871, 0.1765, 0.8255], ["O", 0.5362, 0.0406, 0.5793], ["O", 0.3577, 0.8893, 0.8774], ["O", 0.0329, 0.8082, 0.8801], ["O", 0.9995, 0.0179, 0.7206], ["Hf", 0.3637, 0.0748, 0.8887], ["O", 0.9503, 0.2852, 0.9615], ["O", 0.4016, 0.5203, 0.9061], ["O", 0.5221, 0.1812, 0.6542], ["Hf", 0.2334, 0.6343, 0.7945], ["O", 0.3206, 0.034, 0.9519], ["Hf", 0.8092, 0.7699, 0.6508], ["O", 0.5528, 0.5676, 0.4902], ["O", 0.1772, 0.5388, 0.6503], ["O", 0.0993, 0.5084, 0.8188], ["O", 0.2211, 0.2415, 0.4944], ["O", 0.8986, 0.8942, 0.4594], ["O", 0.8939, 0.4643, 0.7817], ["O", 0.513, 0.3033, 0.526], ["O", 0.8377, 0.4996, 0.8588], ["O", 0.9122, 0.7609, 0.7177], ["Sn", 0.9471, 0.8815, 0.7661], ["Sn", 0.0784, 0.6688, 0.6844], ["Hf", 0.1825, 0.8706, 0.8444], ["O", 0.4235, 0.607, 0.6677], ["O", 0.4219, 0.0905, 0.8214], ["O", 0.489, 0.3399, 0.9661], ["Sn", 0.6746, 0.7801, 0.8308], ["O", 0.1241, 0.1303, 0.9884], ["Hf", 0.3391, 0.1912, 0.775], ["O", 0.7909, 0.2851, 0.8852], ["O", 0.049, 0.5032, 0.4899], ["O", 0.8747, 0.3671, 0.4543], ["O", 0.1149, 0.6376, 0.9878], ["O", 0.2356, 0.6864, 0.8652], ["O", 0.7382, 0.1892, 0.4874], ["O", 0.5069, 0.5375, 0.5913], ["O", 0.7065, 0.6672, 0.6113], ["Hf", 0.2038, 0.4431, 0.8809], ["O", 0.7566, 0.9952, 0.9454], ["O", 0.3159, 0.0042, 0.6378], ["Sn", 0.8222, 0.5919, 0.7428], ["O", 0.9467, 0.8194, 0.9671], ["O", 0.2054, 0.7098, 0.4856], ["O", 0.3708, 0.873, 0.4567], ["O", 0.9062, 0.0535, 0.8805], ["Hf", 0.8043, 0.3537, 0.5971], ["O", 0.662, 0.9547, 0.8543], ["Sn", 0.0427, 0.1476, 0.8437], ["O", 0.7445, 0.1429, 0.6845], ["Sn", 0.3443, 0.1878, 0.6343], ["O", 0.3124, 0.7529, 0.6001], ["O", 0.7946, 0.0006, 0.769], ["O", 0.039, 0.5431, 0.8994], ["O", 0.5357, 0.6706, 0.847], ["O", 0.2127, 0.4452, 0.9491], ["O", 0.573, 0.8597, 0.7812], ["Hf", 0.6385, 0.6316, 0.5462], ["O", 0.3704, 0.4149, 0.4632], ["O", 0.8237, 0.7276, 0.7954], ["O", 0.9663, 0.7069, 0.6347], ["O", 0.2599, 0.5048, 0.5529], ["O", 0.3182, 0.2776, 0.8846], ["O", 0.8117, 0.941, 0.6313], ["Hf", 0.4492, 0.8826, 0.601], ["O", 0.5244, 0.141, 0.7459], ["Hf", 0.913, 0.4044, 0.9124], ["Sn", 0.4151, 0.8133, 0.7384], ["O", 0.8022, 0.4874, 0.9564], ["O", 0.4165, 0.6195, 0.7614], ["O", 0.3253, 0.4954, 0.8289], ["O", 0.3161, 0.3625, 0.656], ["O", 0.525, 0.0423, 0.4879], ["O", 0.6285, 0.6262, 0.9889], ["O", 0.4572, 0.76, 0.9511], ["O", 0.6732, 0.5181, 0.7822], ["Hf", 0.6038, 0.1565, 0.5318], ["O", 0.7356, 0.289, 0.7518], ["O", 0.9276, 0.236, 0.7994], ["O", 0.987, 0.2793, 0.7144], ["O", 0.0601, 0.3095, 0.8783], ["O", 0.1589, 0.8319, 0.6894], ["O", 0.5328, 0.4318, 0.7007], ["Hf", 0.6681, 0.0507, 0.631], ["O", 0.7531, 0.4777, 0.5567], ["O", 0.0624, 0.7401, 0.7998], ["O", 0.7043, 0.3927, 0.6484], ["O", 0.2891, 0.8164, 0.7925], ["O", 0.1954, 0.375, 0.7281], ["O", 0.2754, 0.0743, 0.7321], ["Hf", 0.9646, 0.6367, 0.8489], ["Sn", 0.1046, 0.6299, 0.5358], ["Hf", 0.8915, 0.8829, 0.9101], ["O", 0.7295, 0.1854, 0.5833], ["Hf", 0.7606, 0.3623, 0.8176], ["O", 0.1849, 0.0514, 0.87], ["Sn", 0.6059, 0.0408, 0.793], ["Hf", 0.5999, 0.5482, 0.6506], ["O", 0.6258, 0.1422, 0.99], ["Hf", 0.4043, 0.7018, 0.892], ["Hf", 0.1704, 0.01, 0.6863]]}, "definitions": "The barrier for holes is the channel's valence edge less the insulator's, and that for electrons is the insulator's conduction edge less the channel's. By our own rule, the glass's valence edge passes over one filled level for every 20 anions, which in oxides usually puts it 0.2 to 0.7 eV under the highest, and with nitrogen can put it further. Its conduction edge passes over up to as many empty levels that are spread over fewer than ten atoms.", "run_times": ["r²SCAN and HSE06 on the channel's crystal in our DFT code (8 atoms): 26 s on 16 vCPUs (Intel Xeon).", "melt, quench and vibrations of the glass with PET-MAD, 6 runs (102 atoms): 1,607 to 2,035 s each on 4 vCPUs (AMD EPYC).", "r²SCAN relaxation of the glass in our DFT code, 6 runs (102 atoms): 215 to 489 s each on 16 vCPUs (AMD EPYC, Intel Xeon).", "levels of the glass in our DFT code, once with HSE06 and twice with dielectric-dependent PBE0, 6 runs (102 atoms): 404 to 1,233 s each on 16 vCPUs (AMD EPYC, Intel Xeon).", "melt and quench of the insulator on the channel with PET-MAD, 10 runs (215 atoms): 944 to 1,228 s each on 16 vCPUs (AMD EPYC).", "r²SCAN relaxation of the stack in our DFT code, 10 runs (215 atoms): 162 to 614 s each on 16 vCPUs (AMD EPYC, Intel Xeon)."]}